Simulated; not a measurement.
{"formula": "Ca3IrAl3Si2", "space_group": "P-62m", "property": "orbital make-up of the electronic states", "method": {"name": "r²SCAN, with Löwdin's projections of the states", "program": "our DFT code", "known_error": "In our tests on 61 crystals, our DFT code and VASP agreed within 0.05 eV on a centre and 1 point on a share nine times in ten, but another choice of orbitals often changes a share by 10 to 60% of itself, and typically moves a centre by 0.1 eV, or by 0.3 for an early metal's d and 0.7 for a metal's p."}, "notes": ["Our DFT code projects the states on free atoms' orbitals, made orthogonal by Löwdin's method, and our own script averages over energy, so counts and shares are approximate.", "A shell's centre is the mean energy of the middle 80% of its filled states, over all its element's atoms, and its marks are the means around their 10% and 90% points. Its count includes its share of the bonds, so a formally empty shell has one too.", "Energies are from the Fermi level, and states are counted down to −12 eV, or −17 for Al 3p and Si 3p. A shell may have gaps between its marks, so its centre is a mean and needn't be a level. Weight in a distant band can pull a mark far out, and the centre too.", "Densities of states are of both spins, and are converged to about 5%, except beside narrow peaks and in dips. Those at the Fermi level are averaged over about 0.1 eV, so beside a steep edge they take in its tail.", "The rest of the states lies in shells that aren't named, such as most elements' outer s, or in no orbital, as between the atoms. Most metals' empty p shells aren't projected on, so their neighbours' counts and shares take in part of that weight.", "The empty d shell of Ca is projected on for the shares, and not for the counts.", "The d shell of Ca is wide enough to take in part of the neighbours' states, so its weight at the Fermi level can be too high.", "These states are calculated without spin–orbit coupling, which would split Ir 5d."], "structure": {"cell": {"a": 6.87, "c": 4.355}, "sites": [["Ca", "3f", 0.4238, 0, 0], ["Ir", "1a", 0, 0, 0], ["Al", "3g", 0.7698, 0, 0.5], ["Si", "2d", "1/3", "2/3", 0.5]], "relaxed_in": "r²SCAN", "starting_structure": "a calculated one from the Alexandria database"}, "values": {"filled_shells": {"Ir 5d": {"electrons_per_atom": 8.4, "centre_eV": -2.28, "lower_mark_eV": -3.8, "upper_mark_eV": -1.2}, "Al 3p": {"electrons_per_atom": 2.4, "centre_eV": -3.12, "lower_mark_eV": -7.5, "upper_mark_eV": -0.4}, "Si 3p": {"electrons_per_atom": 3.6, "centre_eV": -1.95, "lower_mark_eV": -4.7, "upper_mark_eV": -0.6}}, "states_at_the_fermi_level_per_eV_per_atom": 0.7, "mean_states_per_eV_per_atom_in_ranges_from_the_fermi_level": {"−1.5 to 0 eV": 0.59, "−0.3 to 0 eV": 0.61, "0 to 0.3 eV": 0.49, "0 to 1.5 eV": 0.21}, "shares_at_the_fermi_level_percent": {"Al 3p": 35, "Ca 3d": 26, "Si 3p": 18, "Ir 5d": 9, "the rest": 13}, "states_at_the_fermi_level_per_eV_per_atom_of_its_element": {"Ca 3d": 0.54, "Ir 5d": 0.57, "Al 3p": 0.72, "Si 3p": 0.56}}, "ground_state": {"method": "r²SCAN", "program": "our DFT code", "energy_above_hull_meV_per_atom": 90, "magnetic_order": "none"}, "notes_on_the_results": {"notes": ["Within 1.5 eV of the Fermi level the density of states, per eV and atom and averaged over about 0.1 eV, is highest (0.94) at −1.15 eV. Within 1.5 eV of the Fermi level it is lowest (0.029) at +1.05 eV."]}, "run_times": {"this_property": ["Our DFT code, r²SCAN single point with density of states, 2 runs (9 atoms, 288 k-points, 1,815-point k-mesh for the density of states): 44 to 65 s each on 4 vCPUs.", "Of these, the runs added for the analysis of the shells (methods run: r²SCAN) used 2.9 vCPU-minutes.", "Of these, the runs added for the analysis of the Fermi level (methods run: r²SCAN) used 4.3 vCPU-minutes.", "A calculation may also rest on runs that weren't added for it."]}}